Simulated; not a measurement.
{"formula": "La2FeNiSi4", "space_group": "Amm2", "property": "orbital make-up of the electronic states", "method": {"name": "r²SCAN, with Löwdin's projections of the states", "program": "our DFT code", "known_error": "In our tests on 61 crystals, our DFT code and VASP agreed within 0.05 eV on a centre and 1 point on a share nine times in ten, but another choice of orbitals often changes a share by 10 to 60% of itself, and typically moves a centre by 0.1 eV, or by 0.3 for an early metal's d and 0.7 for a metal's p."}, "notes": ["Our DFT code projects the states on free atoms' orbitals, made orthogonal by Löwdin's method, and our own script averages over energy, so counts and shares are approximate.", "A shell's centre is the mean energy of the middle 80% of its filled states, over all its element's atoms, and its marks are the means around their 10% and 90% points. Its count includes its share of the bonds, so a formally empty shell has one too.", "Energies are from the Fermi level, and states are counted down to −12 eV, or −17 for La 5d and Si 3p. A shell may have gaps between its marks, so its centre is a mean and needn't be a level. Weight in a distant band can pull a mark far out, and the centre too.", "Densities of states are of both spins, and are converged to about 5%, except beside narrow peaks and in dips. Those at the Fermi level are averaged over about 0.1 eV, so beside a steep edge they take in its tail.", "The rest of the states lies in shells that aren't named, such as most elements' outer s, or in no orbital, as between the atoms. Most metals' empty p shells aren't projected on, so their neighbours' counts and shares take in part of that weight.", "The d shell of La is wide enough to take in part of the neighbours' states, so its weight in the filled states and at the Fermi level can be too high.", "The f shell of La is empty in the free atom, so its count is mixed in from other states, and its weight in the filled states and at the Fermi level depends much on the projection.", "The remaining notes are on the crystal's structure and ground state.", "r²SCAN puts the magnetic metals Cr, Fe and Co too low in energy beside many of their compounds, so one that has been made can seem unstable, most of all where that element is among its competing phases.", "r²SCAN can give a metal moments that are too large, or that the real one lacks, and can choose the wrong order."], "values": {"filled_shells": {"La 5d": {"electrons_per_atom": 2.4, "centre_eV": -2.64, "lower_mark_eV": -8.3, "upper_mark_eV": -0.4}, "La 4f": {"electrons_per_atom": 0.2, "centre_eV": -1.94, "lower_mark_eV": -5.7, "upper_mark_eV": -0.3}, "Fe 3d": {"electrons_per_atom": 6.9, "centre_eV": -2.1, "lower_mark_eV": -3.9, "upper_mark_eV": -0.4}, "Ni 3d": {"electrons_per_atom": 8.9, "centre_eV": -2.12, "lower_mark_eV": -3.5, "upper_mark_eV": -0.9}, "Si 3p": {"electrons_per_atom": 2.9, "centre_eV": -3.41, "lower_mark_eV": -8.0, "upper_mark_eV": -1.0}}, "states_at_the_fermi_level_per_eV_per_atom": 0.54, "mean_states_per_eV_per_atom_in_ranges_from_the_fermi_level": {"−1.5 to 0 eV": 0.73, "−0.3 to 0 eV": 0.56, "0 to 0.3 eV": 0.39, "0 to 1.5 eV": 0.46}, "shares_at_the_fermi_level_percent": {"La 5d": 30, "Fe 3d": 25, "Si 3p": 21, "Ni 3d": 12, "La 4f": 4, "the rest": 9}, "states_at_the_fermi_level_per_eV_per_atom_of_its_element": {"La 5d": 0.64, "La 4f": 0.078, "Fe 3d": 1.07, "Ni 3d": 0.52, "Si 3p": 0.22}}, "structure": {"cell": {"a": 4.085, "b": 4.226, "c": 16.977}, "sites": [["La", "2a", 0, 0, 0], ["La", "2b", 0.5, 0, 0.2125], ["Fe", "2a", 0, 0, 0.3558], ["Ni", "2b", 0.5, 0, 0.8564], ["Si", "2a", 0, 0, 0.6434], ["Si", "2a", 0, 0, 0.7926], ["Si", "2b", 0.5, 0, 0.4198], ["Si", "2b", 0.5, 0, 0.5679]], "relaxed_in": "r²SCAN", "starting_structure": "a calculated one from the Open Quantum Materials Database"}, "ground_state": {"method": "r²SCAN", "program": "our DFT code", "energy_above_hull_meV_per_atom": 38, "magnetic_order": "antiferromagnetic"}, "notes_on_the_results": {"notes": ["Within 1.5 eV of the Fermi level the density of states, per eV and atom and averaged over about 0.1 eV, is highest (1.10) at the lower end of that range. Within 1.5 eV of the Fermi level it is lowest (0.29) at +0.30 eV."]}, "run_times": {"this_property": ["Our DFT code, r²SCAN single point with density of states (16 atoms, 180 k-points, 1,152-point k-mesh for the density of states, spin-polarised): 4.5 min on 16 vCPUs (AMD EPYC)."]}}